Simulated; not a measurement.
{"formula": "La4ZnAl3", "space_group": "P4/mmm", "property": "optical response and colour of a metal", "method": {"name": "r²SCAN", "program": "dft", "known_error": "In our tests on 21 metals, its reflectance near 633 nm missed the measured one by 4 percentage points in the median, but by 19 to 28 in copper, TiN and AuAl₂, and in an earlier test by 38 in VN."}, "notes": ["The spectrum is that of independent particles, without local fields or spin–orbit coupling. The free electrons' damping isn't calculated, but taken as 0.1 eV. The transitions between bands are smeared by 0.1 eV, and their lifetimes, which would smooth peaks and dips, are left out.", "A reflectance is a flat surface's at normal incidence, and the colour is that of its mirror reflection in daylight. They and ε are means over polarisations. The film is free-standing and has that mean ε, and the sunlight is AM1.5G. The sphere is far smaller than the wavelength, and a value for a range is a mean over photon energy. The dip is the lowest clear local minimum from 390 to 750 nm, and its place is only rough.", "r²SCAN misplaces the f levels of La, so the transitions from or to them are unreliable.", "The lowest plasmon is taken as the first energy at which ε₁ rises through zero with an ε₂ under 2, or under 5 if that zero is sharp. The strongest peak of energy loss can lie far higher. Over 8 eV ε₁ often grazes zero, so the plasmon can be many eV wide, and another zero could have counted. Its energy hasn't been tested against measurement."], "values": {"unscreened_plasma_energy_of_free_electrons_eV": 3.1, "polarisation_of_plasmon_and_onset": "none, as they are those of the mean ε", "lowest_plasmon_eV": 11.95, "interband_onset_eV": null, "reflectance_percent": {"450 nm": 68, "550 nm": 60, "633 nm": 58, "650 nm": 59}, "permittivity_at_633_nm": {"ε1": -2.5, "ε2": 23}, "dip_in_reflectance": {"wavelength_nm": 610, "reflectance_percent": 56}, "interband_ε2": {"0.5 eV": 30, "0.75 eV": 23, "1 eV": 34, "1.25 eV": 46, "1.5 eV": 37, "2 eV": 22, "3 eV": 10, "5 eV": 4.5}, "plasmonic_quality_−ε1/ε2_at_633_nm": 0.11, "colour_CIELAB": {"L*": 82, "a*": -1, "b*": -6, "C*": 6}, "sunlight_absorbed_by_an_opaque_piece_percent": 39, "daylight_through_a_10_nm_film_percent": 17, "width_of_hyperbolic_range_eV": 0.0, "absorption_of_a_small_sphere_in_water_um2_per_um3": {"400 to 700 nm": 13, "700 to 1350 nm": 3.5}, "mean_interband_ε2_from_800_to_2500_nm": 34}, "structure": {"cell": {"a": 3.754, "c": 15.572}, "sites": [["La", "2g", 0, 0, 0.122], ["La", "2g", 0, 0, 0.3739], ["Zn", "1c", 0.5, 0.5, 0], ["Al", "1d", 0.5, 0.5, 0.5], ["Al", "2h", 0.5, 0.5, 0.2458]], "relaxed_in": "r²SCAN", "starting_structure": "a guess, made by putting other elements into a known structure and scaling its cell"}, "ground_state": {"method": "r²SCAN", "program": "dft", "energy_above_hull_meV_per_atom": 66, "magnetic_order": "none"}, "notes_on_the_results": {"notes": ["The free electrons' plasma energy is 3.10 eV (3.1 across c and 3.2 along c). The mean ε₁ first rises through zero at 0.58 eV, but with an ε₂ of 31 that is too damped to count as a plasmon. The lowest zero that is sharp, or has little loss, is the plasmon at 11.95 eV.", "Up to 8 eV, the mean ε₂ of the transitions between bands has local peaks of 46 at 1.2 eV and 6.3 at 5.4 eV. It is already over 1 at 0.3 eV, the lowest energy that is looked at, so no onset is given. A clear window, in which it stays under 1 just above the plasmon, is looked for only where the plasmon lies under 5 eV.", "At 633 nm, by axis, ε is −4.1 + 24i across c and 0.68 + 20i along c. Depending on the polarisation, it reflects 60% across c and 53% along c, a contrast of 6 points by the unrounded values.", "Between 0.5 and 5 eV, a small sphere of it in water absorbs with its most prominent peak at 4.31 eV, where its cross-section for each volume is 101 μm² per μm³ and ε is −2.4 + 3.8i for the polarisation that absorbs most. The sphere's plasmon needs ε₁ near −3.5 and a small ε₂.", "From 5.04 eV to 5.41 eV, ε₁ is negative for one polarisation and positive for another, and that is the widest of several such stretches. But to count as hyperbolic it has to be larger in size than ε₂ in both, and no such range is 0.05 eV wide. Within that stretch it comes nearest at 5.14 eV, where ε is −0.52 + 5.0i across c and 0.46 + 4.9i along c."]}, "run_times": {"this_property": ["r²SCAN single point with independent-particle optics (8 atoms, 256 k-points, 128-point k-mesh for the optics, 144 bands, k·p interpolation between the k-points): 74 s on 4 vCPUs (AMD EPYC)."]}}